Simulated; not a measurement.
{"formula": "Ba4PdPt3", "space_group": "Pmm2", "property": "optical response and colour of a metal", "method": {"name": "r²SCAN", "program": "dft", "known_error": "In our tests on 21 metals, its reflectance near 633 nm missed the measured one by 4 percentage points in the median, but by 19 to 28 in copper, TiN and AuAl₂, and in an earlier test by 38 in VN."}, "notes": ["The spectrum is that of independent particles, without local fields or spin–orbit coupling. The free electrons' damping isn't calculated, but taken as 0.1 eV. The transitions between bands are smeared by 0.1 eV, and their lifetimes, which would smooth peaks and dips, are left out.", "A reflectance is a flat surface's at normal incidence, and the colour is that of its mirror reflection in daylight. They and ε are means over polarisations. The film is free-standing and has that mean ε, and the sunlight is AM1.5G. The sphere is far smaller than the wavelength, and a value for a range is a mean over photon energy. The dip is the lowest clear local minimum from 390 to 750 nm, and its place is only rough."], "caution": "Some of these results are doubtful; see the notes after them.", "values": {"unscreened_plasma_energy_of_free_electrons_eV": null, "polarisation_of_plasmon_and_onset": "none, as they are those of the mean ε", "lowest_plasmon_eV": null, "interband_onset_eV": null, "reflectance_percent": {"450 nm": 42, "550 nm": 43, "633 nm": 42, "650 nm": 42}, "permittivity_at_633_nm": {"ε1": 5.0, "ε2": 12}, "dip_in_reflectance": {"wavelength_nm": 430, "reflectance_percent": 41}, "interband_ε2": {"0.5 eV": 26, "0.75 eV": 17, "1 eV": 16, "1.25 eV": 18, "1.5 eV": 16, "2 eV": 12, "3 eV": 13, "5 eV": 5.2}, "colour_CIELAB": {"L*": 72, "a*": -1, "b*": 0, "C*": 2}, "sunlight_absorbed_by_an_opaque_piece_percent": 56, "daylight_through_a_10_nm_film_percent": 35, "width_of_hyperbolic_range_eV": 0.0, "absorption_of_a_small_sphere_in_water_um2_per_um3": {"400 to 700 nm": 14, "700 to 1350 nm": 5.1}, "mean_interband_ε2_from_800_to_2500_nm": 18}, "structure": {"cell": {"a": 4.397, "b": 4.657, "c": 11.639}, "sites": [["Ba", "1a", 0, 0, 0], ["Ba", "1b", 0, 0.5, 0.2738], ["Ba", "1c", 0.5, 0, 0.4919], ["Ba", "1d", 0.5, 0.5, 0.7735], ["Pd", "1a", 0, 0, 0.702], ["Pt", "1b", 0, 0.5, 0.5642], ["Pt", "1c", 0.5, 0, 0.2099], ["Pt", "1d", 0.5, 0.5, 0.0606]], "relaxed_in": "r²SCAN", "starting_structure": "a calculated one from the Alexandria database"}, "ground_state": {"method": "r²SCAN", "program": "dft", "energy_above_hull_meV_per_atom": 34, "magnetic_order": "none"}, "notes_on_the_results": {"notes": ["In this method it is a semimetal, whose few free carriers depend on how the Fermi level is smeared. Their plasma energy comes out about 1.0 eV (0.8 along a, 1.3 along b and 0.9 along c), which is too rough to count as a value, and the plasmon gets none either.", "The mean ε₂ of the transitions between bands is already over 1 at 0.3 eV, the lowest energy that is looked at, so no onset is given.", "At 633 nm, by axis, ε is 8.6 + 7.9i along a, −3.3 + 18i along b and 9.8 + 9.3i along c. Depending on the polarisation, it reflects 33% along a, 56% along b and 36% along c, a contrast of 23 points.", "The absorption of a small sphere of it in water has no strong, clear peak between 0.5 and 5 eV, but rises to 101 μm² per μm³ by 5 eV. The sphere's plasmon needs ε₁ near −3.5 and a small ε₂.", "From 6.05 eV to 8 eV, the highest that is looked at, ε₁ is negative for one polarisation and positive for another, and that is the widest of several such stretches. But to count as hyperbolic it has to be larger in size than ε₂ in both, and no such range is 0.05 eV wide. Within that stretch it comes nearest at 7.28 eV, where ε is −0.96 + 2.8i along a, 0.83 + 2.3i along b and 0.18 + 2.5i along c."]}, "run_times": {"this_property": ["r²SCAN single point with independent-particle optics (8 atoms, 240 k-points, 60-point k-mesh for the optics, 162 bands, k·p interpolation between the k-points): 2.8 min on 4 vCPUs (AMD EPYC)."]}}